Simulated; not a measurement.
{"formula": "La15Mg4In", "space_group": "P4/mmm", "property": "relaxed structure and formation energy", "method": {"name": "r²SCAN", "program": "dft", "known_error": "On alloys and other crystals with few anions or none in our tests, it missed measured formation enthalpies by 0.05 eV per atom and volumes by 1.5% on average. Its competing phases and elements may have used any of our builds. Put on one zero, their energies agreed within 0.13 meV per atom in nine of ten, but about one magnetic run in fifty ended in another state."}, "notes": ["The hull is built from a list of measured and predicted phases of these elements, in the same method. Most of those were relaxed by a learned potential and then loosely by DFT, which in a few left the potential's cell as it was.", "The states at the Fermi level are averaged over about 0.1 eV.", "A label such as La1 counts that element's sites, in the structure's order.", "The formation energy is relative to double hcp La, hcp Mg and tetragonal In.", "Our list of phases has no other structure of this formula, so none was compared."], "structure": {"cell": {"a": 5.12, "c": 25.609}, "sites": [["La", "1a", 0, 0, 0], ["La", "2e", 0, 0.5, 0.5], ["La", "2g", 0, 0, 0.2002], ["La", "2g", 0, 0, 0.3996], ["La", "4i", 0, 0.5, 0.0979], ["La", "4i", 0, 0.5, 0.2993], ["Mg", "2h", 0.5, 0.5, 0.1994], ["Mg", "2h", 0.5, 0.5, 0.3997], ["In", "1c", 0.5, 0.5, 0]], "relaxed_in": "r²SCAN", "before_relaxation": {"source": "a calculated one from the Alexandria database", "space_group": "P4/mmm", "cell": {"a": 5.121, "c": 25.462}, "sites": [["La", "1a", 0, 0, 0], ["La", "2e", 0, 0.5, 0.5], ["La", "2g", 0, 0, 0.1998], ["La", "2g", 0, 0, 0.3994], ["La", "4i", 0, 0.5, 0.0982], ["La", "4i", 0, 0.5, 0.2992], ["Mg", "2h", 0.5, 0.5, 0.1996], ["Mg", "2h", 0.5, 0.5, 0.3997], ["In", "1c", 0.5, 0.5, 0]]}}, "values": {"formation_energy_eV_per_atom": -0.104, "energy_above_hull_meV_per_atom": 34, "cohesive_energy_eV_per_atom": 3.51, "band_gap_eV": 0.0, "states_at_fermi_level_per_eV_per_atom": 1.24, "unenhanced_sommerfeld_coefficient_mJ_per_K2_per_mol_of_atoms": 2.92, "density_g_per_cm3": 5.68, "volume_Å3_per_atom": 33.57, "magnetic_order": "none", "dimensions_of_bonding": 3, "is_polar": false, "nearest_neighbours_Å": {"La–In": 3.58, "La–La": 3.58, "La–Mg": 3.62}, "neighbours": {"La1": "8 La at 3.58 Å and 4 In at 3.62 Å [cuboctahedron]", "La2, La3, La4 and La6": "8 La at 3.60 to 3.66 Å and 4 Mg at 3.62 to 3.63 Å [cuboctahedron]", "La5": "8 La (2 at 3.58, 4 at 3.62 and 2 at 3.66 Å), 2 In at 3.58 Å and 2 Mg at 3.65 Å [cuboctahedron]", "Mg1 and Mg2": "12 La at 3.62 to 3.65 Å [cuboctahedron]", "In": "12 La (8 at 3.58 and 4 at 3.62 Å) [cuboctahedron]"}, "lowest_mixture_of_other_formulas": [{"formula": "La4Mg", "space_group": "I4/mmm", "share_of_atoms": 0.667, "formation_energy_eV_per_atom": -0.065, "structure_is_from": "the Materials Project"}, {"formula": "La3In", "space_group": "P6_3/mmc", "share_of_atoms": 0.2, "formation_energy_eV_per_atom": -0.392, "structure_is_by_analogy": true}, {"formula": "LaMg", "space_group": "Pm-3m", "share_of_atoms": 0.133, "formation_energy_eV_per_atom": -0.125, "structure_is_from": "the Materials Project"}], "energy_above_that_mixture_meV_per_atom": 34}, "notes_on_the_results": {"notes": ["DFT reaches this structure both by itself and after a learned potential has taken the relaxation's first steps. No distortion of lower symmetry was looked for, except any that an order of spins or orbitals brings, so the crystal may be unstable against one.", "The La₃In in the mixture lies 6 meV per atom below a measured form, which is in space group Pm-3m (COD 1538828).", "No lower state came from starting with parallel or opposed spins. The first, coarse run had moments, which died in the relaxation."]}, "run_times": {"relaxation_and_ground_state": ["The learned potential PET-MAD, first guess at the structure, which DFT may not use (20 atoms): 12 s on 4 vCPUs (Intel Xeon).", "r²SCAN single point, 3 runs (20 atoms): from 28 s (50 k-points, light settings) to 70 s (16 k-points, spin-polarised) on 4 vCPUs (Intel Xeon), summing to 2.6 min.", "r²SCAN single point, 18 runs (20 atoms): from 23 s to 2.2 min (both of those: 50 k-points, spin-polarised, light settings) on 16 vCPUs, summing to 15 min.", "r²SCAN relaxation, 7 runs (20 atoms, spin-polarised): from 50 s (32 k-points, 2 steps) to 4.2 min (64 k-points, 8 steps) on 16 vCPUs (Intel Xeon), summing to 14 min.", "r²SCAN single point with band energies (20 atoms, 64 k-points, bands at 57 k-points): 26 s on 16 vCPUs (Intel Xeon).", "Together these used 8.1 vCPU-hours."]}}